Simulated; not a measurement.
{"formula": "CaCu3Ga2Sb2O12", "space_group": "Pn-3", "property": "effective masses", "method": {"name": "r²SCAN without spin–orbit coupling or phonons, as the bare bands' conductivity masses, averaged over each edge's carriers at 300 K", "program": "The DFT code and BoltzTraP2 26.3.1", "known_error": "We have no test on magnets or on bands as narrow as its electrons' and holes', whose masses depend strongly on the functional, and whose real carriers often hop as small polarons."}, "notes": ["The distance to the next band is the least at one k-point, among the states within 0.1 eV of the edge.", "A density-of-states mass is that of one band with both spins which would hold as many carriers.", "The moments are held in their order, which a real crystal may have lost at 300 K. Another order, even of nearly the same energy, can halve or double a heavy mass.", "Coordinates of k are in the reciprocal axes of the conventional cell.", "The remaining notes are on the crystal's structure and ground state.", "r²SCAN can choose the wrong magnetic order, or give one to a crystal that really has none."], "caution": "Some of these results are doubtful; see the notes after them.", "structure": {"origin_choice": 2, "cell": {"a": 7.458}, "sites": [["Ca", "2a", 0.25, 0.25, 0.25], ["Cu", "6d", 0.25, 0.75, 0.75], ["Ga", "4b", 0, 0, 0], ["Sb", "4c", 0.5, 0.5, 0.5], ["O", "24h", 0.0543, 0.573, 0.7498]], "relaxed_in": "r²SCAN", "starting_structure": "a calculated one from the Open Quantum Materials Database"}, "values": {"electron_mass_mₑ": 9.8, "electron_density_of_states_mass_mₑ": 13, "effective_density_of_conduction_states_at_300_K_per_cm3": 1.2e+21, "conduction_bottom_at": "near k = (0.5, 0.5, 0.25)", "distance_to_the_next_conduction_band_of_its_spin_eV": 0.0, "distance_to_the_conduction_bottom_of_the_other_spin_eV": 0.28, "hole_mass_mₑ": 16, "hole_density_of_states_mass_mₑ": 18, "effective_density_of_valence_states_at_300_K_per_cm3": 2e+21, "valence_top_at": "Γ", "distance_to_the_next_valence_band_of_its_spin_eV": 0.0, "distance_to_the_valence_top_of_the_other_spin_eV": 0.3}, "ground_state": {"method": "r²SCAN", "program": "dft", "energy_above_hull_meV_per_atom": 32, "magnetic_order": "ferromagnetic"}, "notes_on_the_results": {"notes": ["Three bands of one spin meet at the valence top.", "HSE06 puts the conduction bottom at Γ, so the electrons' masses may differ from these.", "HSE06 puts the valence top at X, so the holes' masses may differ from these.", "The gap of these bands, 1.82 eV, is well under HSE06's, 3.58, but HSE06 can overstate the gaps of such compounds, so either may be the nearer.", "The remaining notes are on the crystal's structure and ground state.", "Without a U, the gap in r²SCAN of a compound with moments on an open d shell can be several times too narrow."]}, "run_times": {"this_property": ["r²SCAN single point with band energies, 8 runs (40 atoms, 128 k-points, spin-polarised): from 21 s (bands at 2 k-points) to 4.2 min (bands at 160 k-points) on 16 vCPUs, summing to 13 min.", "BoltzTraP2, band interpolation and Boltzmann transport (40 atoms, 20 bands, 95 irreducible k-points): 6 s on 4 vCPUs (Intel Xeon).", "Together these used 3.4 vCPU-hours."]}}